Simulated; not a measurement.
{"material": "amorphous Hf₇₃Al₂₇ oxynitride with 17% N", "nominal_atomic_percent": {"Al": 9.93, "Hf": 26.85, "N": 10.75, "O": 52.47}, "how_its_cells_were_made": "The learned potential PET-MAD-S 1.6 cooled 6 melts of about 100 atoms (starting temperature 4200 to 4500 K) at 92 to 99 K/ps, with its pressure corrected to DFT's, to 45% of their starting temperature, and then to 300 K in a few ps. VASP, in r²SCAN+rVV10 without spin, then relaxed each glass's atoms and volume at 0 K. Springs kept the hot anions from pairing. So fast a quench leaves more disorder than a real glass has, and the composition may really crystallise or unmix.", "cells": 6, "density": {"method": "The volume that VASP's r²SCAN+rVV10 gave after the learned potential's quench.", "known_error": "It was 4% from the measured density (root mean square) in 45 oxide glasses and dense films.", "g_per_cm3": 8.49}, "thermal_conductivity": {"method": "Calculated by the harmonic theory of Allen and Feldman, in r²SCAN+rVV10 without spin, by our plane-wave PAW DFT code. That relaxed each cell's atoms again at its volume, to 0.003 eV/Å, and found its force constants by perturbation theory, at 500 eV and Γ. They were interpolated to 4×4×4 wavevectors, with the long-ranged forces of the Born charges. A mode's diffusivity sums its couplings to the others by the heat flux, and we gave that sum's delta function a Gaussian's standard deviation of 1.2 to 1.3 meV, which is four spacings of the lower half of the modes. The modes have Bose–Einstein statistics, and the structure is frozen at every temperature. Anharmonicity, the long free paths of sound waves, any electrons' heat and a film's interfaces are left out.", "known_error": "It usually reads low, and it failed its check on films. For about 55 bulk oxide glasses at room temperature, it gave a median 0.8 of the measured value, and 0.65 to 1.1 for eight in ten. About a quarter of those were measured as diffusivities, which we multiplied by our own heat capacities. For 19 oxide and nitride films the median was 0.8 too, but that range was 0.5 to 1.6, and it predicted the changes between one laboratory's films no better than assuming none. In–Zn and In–Ga–Zn oxides read 0.45 to 0.75, and no oxide of Hf or Zr could be checked. Other temperatures are nearly unchecked, and the cold values can be much lower still, as Si₃N₄'s was at 100 K.", "numerical_tests": "In tests on three to fourteen oxide cells each, other k-points, a higher cutoff or HSE06 moved the value at 300 K by under 2%. Twice the atoms moved Al₂O₃'s by 2%, and SiO₂'s by −1 ± 8%. VASP's force constants, with our own sum, agreed within 3% in two cells.", "at_300_k_w_per_m_k": 0.841, "its_standard_error_over_the_cells": 0.01, "by_cell_at_300_k_w_per_m_k": {"1": 0.808, "2": 0.844, "3": 0.835, "4": 0.826, "5": 0.864, "6": 0.87}, "thermal_diffusivity_at_300_k_mm2_per_s": 0.329, "by_temperature_w_per_m_k": {"100 K": 0.384, "150 K": 0.544, "200 K": 0.672, "250 K": 0.769, "300 K": 0.841, "400 K": 0.933, "500 K": 0.986, "600 K": 1.02}}, "minimum_thermal_conductivity": {"method": "Cahill and Pohl's formula, for comparison, with the speeds of sound from Voigt's averages of VASP's r²SCAN+rVV10 elastic constants. For those a learned potential proposed how the ions follow a strain.", "known_error": "For about 75 oxides and nitrides, the value at 300 K was a median 1.0 times the measured one, and 0.7 to 1.6 for eight in ten. Such cells' Young's moduli average about a fifth under the measured ones, so the speeds are probably a tenth low.", "longitudinal_and_transverse_speeds_km_per_s": [5.11, 2.67], "at_300_k_w_per_m_k": 0.99, "at_high_temperature_w_per_m_k": 1.1}, "thermodynamics": {"method": "Our harmonic sums over the same r²SCAN+rVV10 modes of our DFT code, at constant volume.", "known_error": "They weren't checked against measurements. They leave out anharmonicity, expansion, the glass transition and the configurational entropy.", "heat_capacity_j_per_g_k": {"100 K": 0.119, "150 K": 0.181, "200 K": 0.232, "250 K": 0.271, "300 K": 0.301, "400 K": 0.34, "500 K": 0.363, "600 K": 0.377}, "vibrational_entropy_at_300_k_j_per_k_and_mole_of_atoms": 18.6, "zero_point_energy_mev_per_atom": 73.3}, "vibrations": {"method": "Our sums over the same harmonic r²SCAN+rVV10 modes and Allen–Feldman diffusivities of our DFT code, with the cells pooled. A participation ratio is 1 where all atoms share a mode's energy equally.", "known_error": "They weren't checked against measurements. In four cells of various glasses, VASP's wavenumbers agreed within about 5 cm⁻¹ (root mean square). So small a cell describes the lowest band poorly, and overstates a localised mode's participation ratio.", "columns": ["per cent of the modes", "their mean diffusivity in mm²/s", "per cent of the conductivity at 300 K", "their mean participation ratio at Γ", "per cent of the infrared intensity at Γ, by the Born charges of every cell"], "by_wavenumber_per_cm": {"0 to 50": [1.4, 0.931, 5.3, 0.13, 0.2], "50 to 100": [7.3, 0.47, 14.1, 0.21, 0.8], "100 to 150": [9.6, 0.361, 14.1, 0.22, 1.3], "150 to 200": [7.9, 0.301, 9.4, 0.28, 3.1], "200 to 250": [7.0, 0.266, 7.1, 0.34, 6.2], "250 to 300": [6.4, 0.282, 6.5, 0.35, 8.6], "300 to 350": [6.6, 0.299, 6.7, 0.36, 10.1], "350 to 400": [6.6, 0.31, 6.6, 0.37, 10.9], "400 to 450": [6.8, 0.326, 6.6, 0.36, 11.3], "450 to 500": [6.9, 0.321, 6.1, 0.34, 10.5], "500 to 550": [6.5, 0.294, 4.8, 0.34, 10.2], "550 to 600": [6.0, 0.282, 3.9, 0.31, 7.9], "600 to 650": [4.8, 0.284, 2.8, 0.29, 5.7], "650 to 700": [4.2, 0.295, 2.3, 0.29, 3.0], "700 to 750": [4.2, 0.25, 1.7, 0.25, 3.1], "750 to 800": [3.5, 0.218, 1.1, 0.19, 3.1], "800 to 850": [2.8, 0.197, 0.7, 0.12, 2.5], "850 to 900": [1.4, 0.117, 0.2, 0.07, 1.1], "900 to 950": [0.1, 0.053, 0.0, 0.03, 0.2], "950 to 1000": [0.1, 0.011, 0.0, 0.02, 0.1]}}, "dielectric_response": {"method": "Perturbation theory in r²SCAN+rVV10 by our DFT code, on a shifted 2×2×2 mesh, with the ions' part from the harmonic modes at Γ. One soft mode can dominate that part in a cell, so these are medians over every cell.", "known_error": "These weren't themselves checked against measurements. In 356 oxide cells both constants were a median 2% above those of a method in VASP, whose static constant erred by about 25% against measured oxides. That one was 1.6 to 1.8 times too high for five of nine films with much La or Zr, and only 0.4 to 0.6 of the four highest measured constants, those of Nb₂O₅, SrTa₂O₆, LaLuO₃ and a bismuth borate.", "electronic_dielectric_constant": 4.6, "static_dielectric_constant": 19.8, "mean_born_charges_e": {"Al": 3.0, "Hf": 4.87, "N": -3.0, "O": -2.45}}, "run_times": ["r²SCAN+rVV10 relaxation, perturbation theory with a field and Allen–Feldman sums in our DFT code, 6 runs (98 to 103 atoms): 629 to 867 s each on 16 vCPUs (AMD EPYC)."]}